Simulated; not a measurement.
{"formula": "Sn4GeS5", "space_group": "I4", "property": "electric field gradients and quadrupole couplings", "method": {"name": "r²SCAN", "program": "dft", "known_error": "In our tests on 74 crystals, 83 quadrupole couplings of various elements lay typically 10% from the measured ones, and within 25% four times in five, though small ones can be far off."}, "notes": ["The gradients are for atoms at rest. Vzz is the tensor's principal value of largest size. A coupling is the size of eQVzz/h, for the isotope's tabulated quadrupole moment Q (Stone, IAEA, INDC(NDS)-0833, 2021). A site's number counts its element's sites in the structure's order.", "Spin–orbit coupling is left out, which can move the gradients at and beside Sn. In our tests it moved some heavy elements' by next to nothing, and Bi's in Bi₂Se₃ by over half."], "values": {"sites": {"Sn": {"Vzz_1e21_V_per_m2": 4.9, "asymmetry": 0.75}, "Ge": {"Vzz_1e21_V_per_m2": -5.04, "asymmetry": 0.0, "isotope": "73Ge", "quadrupole_coupling_size_MHz": 23.9, "highest_NQR_line_MHz": 3.98}, "S1": {"Vzz_1e21_V_per_m2": 1.96, "asymmetry": 0.0, "Vzz_axis": "along c (towards a neighbouring Ge)", "isotope": "33S", "quadrupole_coupling_size_MHz": 3.29, "highest_NQR_line_MHz": 1.65}, "S2": {"Vzz_1e21_V_per_m2": -1.66, "asymmetry": 0.04, "Vzz_axis": "at 75° to its shortest bond (to Sn)", "isotope": "33S", "quadrupole_coupling_size_MHz": 2.79, "highest_NQR_line_MHz": 1.39}}}, "structure": {"cell": {"a": 9.12, "c": 5.817}, "sites": [["Sn", "8c", 0.1066, 0.2988, 0], ["Ge", "2a", 0, 0, 0.4872], ["S", "2a", 0, 0, 0.0646], ["S", "8c", 0.104, 0.2838, 0.5368]], "relaxed_in": "r²SCAN", "starting_structure": "a calculated one from the Alexandria database"}, "ground_state": {"method": "r²SCAN", "program": "dft", "energy_above_hull_meV_per_atom": 113, "magnetic_order": "none"}, "notes_on_the_results": {"notes": ["By Löwdin's projections, S1's p orbital along the axis of Vzz holds 1.47 electrons, and the two across it 1.55 each on average; S2's p orbital along the axis of Vzz holds 1.56 electrons, and the two across it 1.51 each on average. These counts move charge from anions to cations, so they compare only between sites with like neighbours, and to about 0.03 electron. In our tests an imbalance of under 0.2 electron followed the gradient poorly.", "The remaining notes are on the crystal's structure and ground state.", "At its size, the gap in r²SCAN is typically 20 to 40% too narrow, by our tests, and can be under half the real one."]}, "run_times": {"this_property": ["r²SCAN single point with electric field gradients (10 atoms, 160 k-points): 12 s on 4 vCPUs (AMD EPYC).", "r²SCAN single point (10 atoms, 160 k-points): 16 s on 4 vCPUs (AMD EPYC).", "Together these used 1.9 vCPU-minutes."]}}